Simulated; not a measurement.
{"series": "H that leaves one passivated site, to end in a nearby bond (at H164, a dangling bond on Si, backed by three C) in a stack of SiO₂ on 4H-SiC(11-20), by the charge", "what_changes": "the charge", "about": "These values are gathered from the members' own records, and the series may have further members that aren't given here. A pair of members is compared in the methods that have both. The methods disagree on it if two put it in opposite orders, each by more than any stated margin, and it's otherwise too close to tell if one is within that margin. Signs are counted likewise. A percentage is null where the mean size is within the margin. Agreement between methods doesn't show that they're right.", "quantities": [{"quantity": "the reverse barrier, in eV", "methods_and_checks": [{"for": ["no added charge"], "about": "Plane-wave PAW DFT, with waves that fade out about a cutoff of 510 eV and end at 561, the one k-point (¼, ¼, ¼) and 0.01 eV of Gaussian smearing. A learned potential proposed each route, and r²SCAN and HSE06 each relaxed its ends and its elastic band, unless a member's note says otherwise. The other hybrids are single points on HSE06's path, and the other functionals on r²SCAN's. Each member has its own lowest route, so the partner atoms can differ, as well as what the series changes. A route has a start and an end. Each is this route's own local minimum, with the reactants or the products side by side, and their lowest form can lie well under it. Against 10 measured activation energies of H₂'s reaction with dangling bonds and of the H's loss, with zero-point terms, HSE06 was 0.35 eV off on average (16% of their size). That missed our marks, but beat predicting no change between like cases. The others' mean misses were: HISS 0.36 eV (17%), r²SCAN 0.39 eV (18%). At the Si and Ge of a channel, its barriers counted from H₂ in the gas were on average 0.33 eV too low (21%), and its energies to free an H atom 0.48 eV too high (18%). Some of the measured barriers count from H₂ dissolved in the oxide, which could move that first error by 0.1 eV (6%) either way. Those are all in Si, SiGe, SiC or SiO₂, and no other material's, passivant's or step's energy was checked."}, {"for": ["+1"], "about": "Plane-wave PAW DFT, with waves that fade out about a cutoff of 510 eV and end at 561, the one k-point (¼, ¼, ¼) and 0.01 eV of Gaussian smearing. A learned potential proposed each route, and r²SCAN and HSE06 each relaxed its ends and its elastic band, unless a member's note says otherwise. The other hybrids are single points on HSE06's path, and the other functionals on r²SCAN's. Each member has its own lowest route, so the partner atoms can differ, as well as what the series changes. A route has a start and an end. Each is this route's own local minimum, with the reactants or the products side by side, and their lowest form can lie well under it. Against 10 measured activation energies of H₂'s reaction with dangling bonds and of the H's loss, with zero-point terms, HSE06 was 0.35 eV off on average (16% of their size). That missed our marks, but beat predicting no change between like cases. The others' mean misses were: HISS 0.36 eV (17%), r²SCAN 0.39 eV (18%). At the Si and Ge of a channel, its barriers counted from H₂ in the gas were on average 0.33 eV too low (21%), and its energies to free an H atom 0.48 eV too high (18%). Some of the measured barriers count from H₂ dissolved in the oxide, which could move that first error by 0.1 eV (6%) either way. Those are all in Si, SiGe, SiC or SiO₂, and no other material's, passivant's or step's energy was checked. "}], "members": [{"member": "no added charge", "note": "It breaks Si9–H248. It forms C16–H248. In HSE06 and r²SCAN H248 ends on C16 alone, and not midway in a bond. In HSE06 and r²SCAN the program warned that an end may lie above its minimum, which would make the barrier from it too low. In HSE06 and r²SCAN the top still has the end's bonds unstretched. They change between other images, where a top of their own wasn't climbed, and could be higher. In HSE06 the path passes a well of at least 0.79 eV, so it is more than one step, and only one of its tops was climbed. In HSE06 the path dips at least 0.79 eV under its end on that side of the top, so the barrier from that dip is higher. In r²SCAN the path passes a well of at least 0.75 eV, so it is more than one step, and only one of its tops was climbed. In r²SCAN the path dips at least 0.75 eV under its end on that side of the top, so the barrier from that dip is higher.", "HSE06": 1.32, "HISS": 1.35, "r²SCAN": 1.31, "RPBE": 1.28}, {"member": "+1", "note": "It breaks Si9–H248. It forms C28–H248 and Si41–H248.", "HSE06": 0.35, "HISS": 0.36, "r²SCAN": 0.33}], "agreement": {"margin": 0.05, "all methods": {"on_each_member's_sign": {"agree": 2, "disagree": 0}, "on_each_pair's_order": {"agree": 1, "disagree": 0}}, "HISS against HSE06": {"on_each_member's_sign": {"agree": 2, "disagree": 0}, "on_each_pair's_order": {"agree": 1, "disagree": 0}, "mean_difference": 0.02, "mean_absolute_difference_as_percent_of_the_mean_size": 2.4, "mean_absolute_difference_in_changes_between_members_as_percent_of_their_mean_size": 2.1}, "r²SCAN against HSE06": {"on_each_member's_sign": {"agree": 2, "disagree": 0}, "on_each_pair's_order": {"agree": 1, "disagree": 0}, "mean_difference": -0.015, "mean_absolute_difference_as_percent_of_the_mean_size": 1.8, "mean_absolute_difference_in_changes_between_members_as_percent_of_their_mean_size": 1.0}}}, {"quantity": "the top's height over the separated reactants, with the site neutral, any molecule in the gas and any carrier at the band edge of 4H-SiC, in eV", "methods_and_checks": [{"for": ["no added charge"], "about": "Plane-wave PAW DFT, with waves that fade out about a cutoff of 510 eV and end at 561, the one k-point (¼, ¼, ¼) and 0.01 eV of Gaussian smearing. A learned potential proposed each route, and r²SCAN and HSE06 each relaxed its ends and its elastic band, unless a member's note says otherwise. The other hybrids are single points on HSE06's path, and the other functionals on r²SCAN's. Each member has its own lowest route, so the partner atoms can differ, as well as what the series changes. A route has a start and an end. Each is this route's own local minimum, with the reactants or the products side by side, and their lowest form can lie well under it. Against 10 measured activation energies of H₂'s reaction with dangling bonds and of the H's loss, with zero-point terms, HSE06 was 0.35 eV off on average (16% of their size). That missed our marks, but beat predicting no change between like cases. The others' mean misses were: HISS 0.36 eV (17%), r²SCAN 0.39 eV (18%). At the Si and Ge of a channel, its barriers counted from H₂ in the gas were on average 0.33 eV too low (21%), and its energies to free an H atom 0.48 eV too high (18%). Some of the measured barriers count from H₂ dissolved in the oxide, which could move that first error by 0.1 eV (6%) either way. Those are all in Si, SiGe, SiC or SiO₂, and no other material's, passivant's or step's energy was checked."}, {"for": ["+1"], "about": "Plane-wave PAW DFT, with waves that fade out about a cutoff of 510 eV and end at 561, the one k-point (¼, ¼, ¼) and 0.01 eV of Gaussian smearing. A learned potential proposed each route, and r²SCAN and HSE06 each relaxed its ends and its elastic band, unless a member's note says otherwise. The other hybrids are single points on HSE06's path, and the other functionals on r²SCAN's. Each member has its own lowest route, so the partner atoms can differ, as well as what the series changes. A route has a start and an end. Each is this route's own local minimum, with the reactants or the products side by side, and their lowest form can lie well under it. Against 10 measured activation energies of H₂'s reaction with dangling bonds and of the H's loss, with zero-point terms, HSE06 was 0.35 eV off on average (16% of their size). That missed our marks, but beat predicting no change between like cases. The others' mean misses were: HISS 0.36 eV (17%), r²SCAN 0.39 eV (18%). At the Si and Ge of a channel, its barriers counted from H₂ in the gas were on average 0.33 eV too low (21%), and its energies to free an H atom 0.48 eV too high (18%). Some of the measured barriers count from H₂ dissolved in the oxide, which could move that first error by 0.1 eV (6%) either way. Those are all in Si, SiGe, SiC or SiO₂, and no other material's, passivant's or step's energy was checked. "}], "members": [{"member": "no added charge", "note": "It breaks Si9–H248. It forms C16–H248. In HSE06 and r²SCAN H248 ends on C16 alone, and not midway in a bond. In HSE06 and r²SCAN the program warned that an end may lie above its minimum, which would make the barrier from it too low. In HSE06 and r²SCAN the top still has the end's bonds unstretched. They change between other images, where a top of their own wasn't climbed, and could be higher. In HSE06 the path passes a well of at least 0.79 eV, so it is more than one step, and only one of its tops was climbed. In HSE06 the path dips at least 0.79 eV under its end on that side of the top, so the barrier from that dip is higher. In r²SCAN the path passes a well of at least 0.75 eV, so it is more than one step, and only one of its tops was climbed. In r²SCAN the path dips at least 0.75 eV under its end on that side of the top, so the barrier from that dip is higher.", "HSE06": 4.17, "HISS": 4.44, "r²SCAN": 4.21, "RPBE": 3.93}, {"member": "+1", "note": "It breaks Si9–H248. It forms C28–H248 and Si41–H248.", "HSE06": 2.24, "HISS": 2.1, "r²SCAN": 2.63}], "agreement": {"margin": 0.05, "all methods": {"on_each_member's_sign": {"agree": 2, "disagree": 0}, "on_each_pair's_order": {"agree": 1, "disagree": 0}}, "HISS against HSE06": {"on_each_member's_sign": {"agree": 2, "disagree": 0}, "on_each_pair's_order": {"agree": 1, "disagree": 0}, "mean_difference": 0.065, "mean_absolute_difference_as_percent_of_the_mean_size": 6.4, "mean_absolute_difference_in_changes_between_members_as_percent_of_their_mean_size": 21.2}, "r²SCAN against HSE06": {"on_each_member's_sign": {"agree": 2, "disagree": 0}, "on_each_pair's_order": {"agree": 1, "disagree": 0}, "mean_difference": 0.215, "mean_absolute_difference_as_percent_of_the_mean_size": 6.7, "mean_absolute_difference_in_changes_between_members_as_percent_of_their_mean_size": 18.1}}}]}